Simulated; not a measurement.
{"formula": "NaBa2Ag2", "space_group": "P4/mbm", "property": "Bader charges", "method": {"name": "r²SCAN, with Bader's analysis of the density", "program": "our DFT code", "known_error": "In our tests on over 100 crystals, our DFT code's and VASP's mean charges of an element differed by 0.01 e in the median, and by about 0.3 e at most, in perchlorates, where our DFT code's match a calculation with all the electrons."}, "notes": ["A Bader charge is not an oxidation state: in a salt it's usually smaller, and in an alloy it also counts how the atoms share the space.", "Our own script averages the atoms' charges, and gives any maximum of the density on a bond between two like atoms of a non-metal or metalloid to those atoms.", "Electrons between the atoms, as in an electride, count as an atom's unless the density has a maximum there."], "values": {"mean_charges_e": {"Na": 0.41, "Ba": 1.09, "Ag": -1.3}, "mean_basin_volumes_Å3": {"Na": 21.4, "Ba": 35.0, "Ag": 45.2}}, "structure": {"cell": {"a": 8.917, "c": 4.571}, "sites": [["Na", "2a", 0, 0, 0], ["Ba", "4h", 0.1739, 0.6739, 0.5], ["Ag", "4g", 0.3848, 0.8848, 0]], "relaxed_in": "r²SCAN", "starting_structure": "a calculated one from the Open Quantum Materials Database"}, "ground_state": {"method": "r²SCAN", "program": "our DFT code", "energy_above_hull_meV_per_atom": 1, "magnetic_order": "none"}, "run_times": {"this_property": ["Our DFT code, r²SCAN single point with Bader charges (10 atoms, 252 k-points): 56 s on 4 vCPUs (Intel Xeon)."]}}